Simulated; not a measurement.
{"formula": "Ag2CuFeF7", "space_group": "C2/c", "property": "band gap and magnetic moments under pressure", "method": {"name": "r²SCAN+U (U = 2.5 eV on Fe), from cells of slightly less and more volume with the shape and atoms relaxed, at 0 K", "program": "dft", "known_error": "In our tests of r²SCAN on nine mostly stiff crystals without moments, the gap's dE/d ln V was on average 1.0 eV from the measured one and its dE/dP 7 meV per GPa, though a soft crystal's error per GPa can be many times that, and those tests say nothing of a magnet's slopes."}, "notes": ["The remaining notes are on the crystal's structure and ground state.", "r²SCAN+U can choose the wrong magnetic order, or give one to a crystal that really has none."], "caution": "The crystal's structure or ground state is in some doubt; see the notes after the results.", "structure": {"cell": {"a": 12.566, "b": 7.474, "c": 7.552, "beta": 124.05}, "sites": [["Ag", "4a", 0, 0, 0], ["Ag", "4c", 0.25, 0.25, 0], ["Cu", "4d", 0.25, 0.25, 0.5], ["Fe", "4b", 0, 0.5, 0], ["F", "4e", 0, 0.5697, 0.25], ["F", "8f", 0.1156, 0.3073, 0.149], ["F", "8f", 0.1419, 0.3364, 0.5943], ["F", "8f", 0.1577, 0.0316, 0.4231]], "relaxed_in": "r²SCAN+U (U = 2.5 eV on Fe)", "starting_structure": "a guess, made by putting other elements into another crystal's structure, and relaxing or resizing it with learned potentials"}, "values": {"gap_slope_with_pressure_meV_per_GPa": -25.4, "gap_slope_with_log_volume_eV": 1.74, "least_direct_gap_slope_with_log_volume_eV": 1.64, "log_moment_slope_with_log_volume": 0.01, "hydrostatic_bulk_modulus_GPa": 68.6}, "ground_state": {"method": "r²SCAN+U", "program": "dft", "energy_above_hull_meV_per_atom": 7, "band_gap_eV": 1.36, "magnetic_order": "antiferromagnetic"}, "notes_on_the_results": {"notes": ["With 2% less and more volume (steps of 0.02 in ln V), and the shape and atoms relaxed, in the same magnetic order, the pressure changes by +1.48 and −1.26 GPa, which is a bulk modulus of 68.6 GPa. Each 1% of volume changes a by 0.12%, b by 0.37% and c by 0.22%, and the angles too.", "The r²SCAN+U gap changes by −35 meV when squeezed and by +34 meV when stretched, so dE/d ln V is 1.74 eV and dE/dP is −25.4 meV per GPa.", "The least direct gap changes by −31 meV when squeezed and by +35 meV when stretched, so its dE/d ln V is 1.64 eV and its dE/dP is −24.0 meV per GPa.", "The integral of the spin density's size, which is 0.52 μB per atom, changes by −0.02% when squeezed and by +0.02% when stretched, so d ln m/d ln V is 0.01.", "The remaining notes are on the crystal's structure and ground state.", "The crystal's relaxation began in space group Imma with 22 atoms in the primitive cell, and didn't keep that symmetry.", "The crystal has moments on Cu, which has no U, and in our tests on such compounds the gap in r²SCAN+U was typically a third of HSE06's."]}, "run_times": {"this_property": ["r²SCAN+U relaxation in a fixed cell, 7 runs (22 atoms, 5×5×5 k-mesh, spin-polarised): from 51 s (1 step) to 2.0 min (4 steps) on 16 vCPUs, summing to 9.5 min.", "r²SCAN+U single point with band energies, 3 runs (22 atoms, 5×5×5 k-mesh, bands at 38 k-points, spin-polarised): 47 s to 2.1 min each on 16 vCPUs (Intel Xeon), summing to 4.2 min.", "Together these used 3.7 vCPU-hours."]}}